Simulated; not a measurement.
{"formula": "PuPdGa", "space_group": "P6_3/mmc", "property": "plasma frequency and Fermi velocity", "method": {"name": "r²SCAN", "program": "The DFT code and BoltzTraP2 26.3.1", "known_error": "In our tests on 28 metals, its plasma frequencies missed the measured ones by 13% in the median and were mostly too high, most of all in the magnets Fe and FeSn, at 1.7 and 2.6 times the measured."}, "notes": ["BoltzTraP2 interpolated the bands from 1105 irreducible k-points. The sums over the Fermi surface are at 300 K, without spin–orbit coupling, averaged over magnetic domains. The plasma frequency is Drude's, unscreened. All electrons are taken to have one mean free path λ, which isn't calculated. Correlations that make electrons heavier are left out.", "In reality an actinide's 5f bands are much changed by spin–orbit coupling and by correlation, which are left out, so these figures are only a rough guide wherever those bands reach the Fermi level.", "These are the figures of the magnetic order that is given, and can change much with that order.", "The remaining notes are on the crystal's structure and ground state.", "A partly filled 5f shell has several states in r²SCAN, and a calculation can end in one that is up to 0.1 eV per atom above the lowest, with another gap and another ranking of the magnetic orders. In our tests, r²SCAN's volumes for metals with moments on plutonium ran from 6% too small to 10% too large.", "The ground state's moments on plutonium are the spins alone, without the orbital moments that spin–orbit coupling brings. The real moments on plutonium, and their order, may be quite different, and in many such metals they vanish.", "DFT can miss strong correlation in the 5f bands of plutonium, so the real states at the Fermi level may be quite different.", "r²SCAN can give a metal moments that are too large, or that the real one lacks, and can choose the wrong order."], "caution": "The crystal's structure or ground state is in some doubt; see the notes after the results.", "structure": {"cell": {"a": 4.538, "c": 6.765}, "sites": [["Pu", "2a", 0, 0, 0], ["Pd", "2c", "1/3", "2/3", 0.25], ["Ga", "2d", "1/3", "2/3", 0.75]], "relaxed_in": "r²SCAN", "starting_structure": "a calculated one from the Alexandria database"}, "values": {"plasma_frequency_eV": 1.81, "rms_fermi_velocity_1e5_m_per_s": 2.26, "resistivity_times_mean_free_path_1e-16_ohm_m2": 38.5, "lowest_plasma_frequency_eV": 1.73, "highest_plasma_frequency_eV": 1.96, "resistivity_times_mean_free_path_along_best_axis_1e-16_ohm_m2": 36.2, "resistivity_times_mean_free_path_along_worst_axis_1e-16_ohm_m2": 39.8}, "ground_state": {"method": "r²SCAN", "program": "dft", "energy_above_hull_meV_per_atom": 35, "magnetic_order": "antiferromagnetic"}, "notes_on_the_results": {"notes": ["The plasma frequency is 1.73 eV in the ab plane and 1.96 along c, with a root mean square of 1.81. On their own k-mesh, these sums have 0.49 states per eV and atom at the Fermi level.", "The resistivity times λ is 39.8 × 10⁻¹⁶ Ω m² in the ab plane and 36.2 along c, with a harmonic mean of 38.5.", "The remaining notes are on the crystal's structure and ground state.", "The crystal's relaxation moved far from the starting structure.", "The crystal lies 35 meV per atom above another structure of this formula, one built by analogy with a form of CePdGa, in space group Pnma.", "In its magnetic order, a distortion strains the crystal by up to 0.3% and shifts atoms by up to 0.02 Å, which is averaged out in the structure that is given.", "Spin–orbit coupling takes the ground state's density of states at the Fermi level from 0.55 to 0.71 per eV per atom. So large a change may come from a sharp peak, and is then unreliable."]}, "run_times": {"this_property": ["r²SCAN single point with band energies, 9 runs (12 atoms, 432 k-points, spin-polarised): from 2.5 min (bands at 320 k-points) to 9.1 min (bands at 369 k-points) on 16 vCPUs, summing to 37 min.", "BoltzTraP2, band interpolation and Boltzmann transport, 4 runs (12 atoms): from 5 s (22 bands, 58 irreducible k-points) to 16 s (24 bands, 1,105 irreducible k-points) on 4 vCPUs (AMD EPYC), summing to 34 s.", "Together these used 9.9 vCPU-hours."]}}